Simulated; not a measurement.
{"formula": "Sc2FeAl3", "space_group": "P6_3/mmc", "property": "Bader charges", "method": {"name": "r²SCAN, with Bader's analysis of the density", "program": "our DFT code", "known_error": "In our tests on over 100 crystals, our DFT code's and VASP's mean charges of an element differed by 0.01 e in the median, and by about 0.3 e at most, in perchlorates, where our DFT code's match a calculation with all the electrons."}, "notes": ["Sites are numbered by element in the order of the structure's list, and are given only where an element's atoms differ by 0.05 e or more.", "A range is over the atoms of one site, which the magnetic order or its distortion makes unlike.", "A Bader charge is not an oxidation state: in a salt it's usually smaller, and in an alloy it also counts how the atoms share the space.", "Our own script averages the atoms' charges, and gives any maximum of the density on a bond between two like atoms of a non-metal or metalloid to those atoms.", "Electrons between the atoms, as in an electride, count as an atom's unless the density has a maximum there.", "The remaining notes are on the crystal's structure and ground state.", "r²SCAN can give a metal moments that are too large, or that the real one lacks, and can choose the wrong order."], "caution": "The crystal's structure or ground state is in some doubt; see the notes after the results.", "structure": {"cell": {"a": 5.311, "c": 8.407}, "sites": [["Sc", "4f", "1/3", "2/3", 0.0575], ["Fe", "2a", 0, 0, 0], ["Al", "6h", 0.8341, 0.6682, 0.25]], "relaxed_in": "r²SCAN", "starting_structure": "a calculated one from the Open Quantum Materials Database"}, "values": {"mean_charges_e": {"Sc": 1.42, "Fe": -1.91, "Al": -0.31}, "charges_of_unlike_sites_e": {"Al": {"from": -0.35, "to": -0.29}}, "mean_basin_volumes_Å3": {"Sc": 12.3, "Fe": 23.6, "Al": 18.2}}, "ground_state": {"method": "r²SCAN", "program": "our DFT code", "energy_above_hull_meV_per_atom": 0, "magnetic_order": "antiferromagnetic"}, "notes_on_the_results": {"notes": ["The remaining notes are on the crystal's structure and ground state.", "In its magnetic order, a distortion strains the crystal by up to 0.2% and shifts atoms by up to 0.01 Å, which is averaged out in the structure that is given."]}, "run_times": {"this_property": ["Our DFT code, r²SCAN single point with Bader charges (24 atoms, 224 k-points, spin-polarised): 59 s on 16 vCPUs (AMD EPYC)."]}}